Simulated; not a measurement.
{"formula": "Yb2Ni12P7", "space_group": "P-6", "property": "a calculation that gave no result", "of": "relaxed structure and ground state", "method": {"name": "vdW-DF2", "program": "VASP 6.6.1", "in_general": "The crystal is relaxed with density functional theory in VASP, a plane-wave PAW code, using vdW-DF2, a nonlocal van der Waals functional, with spin. DFT starts from a learned potential's guess (PET-MAD or PET-OMat) where that lies near the starting structure, and from the starting structure too where the guess goes far. A few collinear magnetic orders are tried wherever a moment survives, and the relaxation keeps the starting symmetry unless such an order lowers it. All this is at 0 K, for perfectly ordered crystals, without zero-point energy, spin–orbit coupling or a Hubbard U. VASP gives the energies, forces and stresses, and our own optimiser moves the atoms and the cell, with the stress corrected for the finite cutoff."}, "notes": ["Its times may leave out other runs that it had begun."], "structure": {"relaxed_in": null, "starting_structure": "a calculated one from the Materials Project", "before_relaxation": {"space_group": "P-6", "cell": {"a": 9.016, "c": 3.658}, "sites": [["Yb", "1a", 0, 0, 0], ["Yb", "1d", "1/3", "2/3", 0.5], ["Ni", "3j", 0.1019, 0.394, 0], ["Ni", "3j", 0.3903, 0.2104, 0], ["Ni", "3k", 0.0469, 0.764, 0.5], ["Ni", "3k", 0.5464, 0.1195, 0.5], ["P", "1e", "2/3", "1/3", 0], ["P", "3j", 0.0746, 0.6274, 0], ["P", "3k", 0.2617, 0.0375, 0.5]]}}, "notes_on_the_results": {"notes": ["The electrons did not reach self-consistency."]}, "run_times": {"this_calculation": ["VASP, vdW-DF2 single point, 10 runs (light settings): from 22 min (21 atoms, 128 k-points) to 6.0 h (42 atoms, 4×4×4 k-mesh, spin-polarised) on 32 vCPUs, summing to 19 h.", "The learned potential PET-OMat, finite-difference Hessian to precondition DFT's relaxation (21 atoms): 13 s on 4 vCPUs (AMD EPYC).", "VASP, vdW-DF2 relaxation, with its SCF unconverged (21 atoms, 128 k-points): 83 min on 32 vCPUs (AMD EPYC).", "VASP, check of an input that wasn't run, unfinished, 2 runs: 1 to 2 s each on 32 vCPUs (Intel Xeon).", "VASP, vdW-DF2 relaxation (21 atoms, 128 k-points, 7 steps): 1.8 h on 32 vCPUs (AMD EPYC).", "VASP, vdW-DF2 single point, with its SCF unconverged, 2 runs (21 atoms, 250 k-points): 1.8 to 1.9 h each on 32 vCPUs (AMD EPYC).", "Together these used 841 vCPU-hours."]}}